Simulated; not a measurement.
{"formula": "Hf4CAs2N", "space_group": "P-3m1", "property": "plasma frequency and Fermi velocity", "method": {"name": "r²SCAN", "program": "The DFT code and BoltzTraP2 26.3.1", "known_error": "In our tests on 28 metals, its plasma frequencies missed the measured ones by 13% in the median and were mostly too high, most of all in the magnets Fe and FeSn, at 1.7 and 2.6 times the measured."}, "notes": ["BoltzTraP2 interpolated the bands from 558 irreducible k-points. The sums over the Fermi surface are at 300 K, without spin–orbit coupling. The plasma frequency is Drude's, unscreened. All electrons are taken to have one mean free path λ, which isn't calculated. Correlations that make electrons heavier are left out."], "values": {"plasma_frequency_eV": 3.96, "rms_fermi_velocity_1e5_m_per_s": 5.44, "resistivity_times_mean_free_path_1e-16_ohm_m2": 17.5, "lowest_plasma_frequency_eV": 2.73, "highest_plasma_frequency_eV": 4.45, "resistivity_times_mean_free_path_along_best_axis_1e-16_ohm_m2": 14.3, "resistivity_times_mean_free_path_along_worst_axis_1e-16_ohm_m2": 32.5}, "structure": {"cell": {"a": 3.429, "c": 12.212}, "sites": [["Hf", "2d", "1/3", "2/3", 0.1002], ["Hf", "2d", "1/3", "2/3", 0.4027], ["C", "1a", 0, 0, 0], ["As", "2d", "1/3", "2/3", 0.7464], ["N", "1b", 0, 0, 0.5]], "relaxed_in": "r²SCAN", "starting_structure": "a calculated one from the Open Quantum Materials Database"}, "ground_state": {"method": "r²SCAN", "program": "dft", "energy_above_hull_meV_per_atom": 95, "magnetic_order": "none"}, "notes_on_the_results": {"notes": ["The plasma frequency is 4.45 eV in the ab plane and 2.73 along c, with a root mean square of 3.96. On their own k-mesh, these sums have 0.32 states per eV and atom at the Fermi level.", "The resistivity times λ is 14.3 × 10⁻¹⁶ Ω m² in the ab plane and 32.5 along c, with a harmonic mean of 17.5."]}, "run_times": {"this_property": ["r²SCAN single point with band energies (8 atoms, 450 k-points, bands at 88 k-points): 29 s on 4 vCPUs (Intel Xeon).", "r²SCAN single point with band energies, 4 runs (8 atoms, 450 k-points): from 8 s (bands at 182 k-points) to 11 s (bands at 558 k-points) on 16 vCPUs (AMD EPYC), summing to 38 s.", "BoltzTraP2, band interpolation and Boltzmann transport, 3 runs (8 atoms, 7 bands): from 5 s (88 irreducible k-points) to 5 s (558 irreducible k-points) on 4 vCPUs (AMD EPYC), summing to 15 s.", "Together these used 13 vCPU-minutes."]}}